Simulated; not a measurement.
{"step": "CH2C(CH)O* → CH2C(C)O* + H*", "face": "Pt(111)", "about": "Part of a network of reactions for the thermal atomic layer deposition of Pt on itself. The slab was cut from the crystal at rev-vdW-DF2's lattice (a = 3.954 Å), and is 6.8 Å thick, with its lowest 50% of atoms held. In rev-vdW-DF2's tests of this slab with Cl, CO and an adatom, a finer k-mesh than the energies' moved an energy of adsorption by up to 0.02 eV (1.5%), a wider cell (where the site was the same) by 0.03 eV (1.7%), and more held layers by 0.04 eV (2.7%), where the percentages are of those energies' mean size.", "method": "Plane-wave PAW DFT in our DFT code. rev-vdW-DF2 made the structures and vibrations, from starts that learned potentials proposed, and r²SCAN+rVV10, optB88-vdW and RPBE are single points on those structures. optB88-vdW is close kin to rev-vdW-DF2, so their agreement shows little, and RPBE has no dispersion, so it binds large fragments too weakly. A star marks what is adsorbed. Each fragment is alone in its cell on a clean face, where a film that grows is crowded and rough. Energies are electronic, with no zero-point energy unless they say so. The slab is Pt76, with its lowest 38 atoms held, in a cell of 1.29 nm² by 25 Å, with a dipole correction. Its k-mesh is 2×2 shifted for structures and 3×3 shifted for energies, which are extrapolated from a Gaussian smearing of 0.2 eV. Each energy had a search for lower electronic states. rev-vdW-DF2's also tested for a magnet, and the other methods have spin only where it found one. Wavenumbers are with the slab held still, so by the reduced mass the stretch of a bond to one of its atoms is too low, by up to about half where that atom is much the lighter. Reactants and products are each at their lowest found, and apart, from runs that aren't among those timed here. Atoms count as bonded within 1.22 times the sum of their covalent radii plus 0.1 Å, and hollows of different stacking aren't told apart.", "search": "The learned potential PET-MAD began 18 scans and 40 guesses with the bonds half made, and refined the lowest, which it also tried at 24 other places. Another learned potential climbed from 32 copies of the lowest tops. DFT tried 2 of the lowest paths, and a lower one may exist. Moves between sites and conformers are taken to be faster than the step. One calculator jumped between all these structures, which is the likely cause of any warning on its trajectory's energy.", "known_errors": ["Against 15 barriers of small molecules on Ru, Rh, Ir and NiAl, derived from measurements (three are those of functionals that match molecular beams, one of them RPBE), the mean absolute error was 0.41 eV (46% of the mean size) in rev-vdW-DF2, 0.50 (55%) in r²SCAN+rVV10, 0.35 (39%) in optB88-vdW and 0.16 (18%) in RPBE. On average rev-vdW-DF2 put the 7 from the gas 0.56 eV (77%) too low, the 5 splittings on the surface 0.29 eV (31%) too low and the 3 recombinations 0.28 eV (22%) too high. In rev-vdW-DF2, 29 differences between them of over 0.2 eV (0.87 on average) were 58% off, and 86% had the right sign. So rev-vdW-DF2 missed our pass mark (0.2 eV and 25%, with differences under 50% off and 85% right in sign). RPBE met it. Trends between faces are barely tested. No measured case had a halogen, a precursor or a large ligand, or was on Mo or a silicide.", "A random 162 steps were searched again on PET-MAD alone, about three times as hard and from another seed. In rev-vdW-DF2 its top was over 0.1 eV lower (about 14% of a typical barrier) in 24, and that much higher in 11. Only 10 of the lower ones were converged saddles that lead to the products, and those were at most 0.5 eV lower.", "As a test of the program alone, VASP made r²SCAN+rVV10 single points on the same structures for 1099 steps of smaller fragments without spin. Its barriers differed from our DFT code's by a mean 0.004 eV (0.6% of their mean size), and by at most 0.03."], "outcome": "The top is a saddle that was converged on DFT's forces, with a negative curvature along its mode. DFT relaxations from its two sides gave the structures before and after it. Those could stop at 0.05 eV/Å, so either may be a shelf and no true minimum.", "top_above_the_reactants_eV": {"rev-vdW-DF2": 0.49, "r²SCAN+rVV10": 0.42, "optB88-vdW": 0.59, "RPBE": 0.58, "range": "0.17 eV, 33% of their mean size (0.17 eV without RPBE)"}, "reaction_energy_eV": {"rev-vdW-DF2": -0.04, "r²SCAN+rVV10": -0.17, "optB88-vdW": 0.06, "RPBE": 0.03, "range": "0.23 eV, of values near zero (0.23 eV without RPBE)", "signs": "differ"}, "rates": {"about": "By transition-state theory, at kT/h over the highest in free energy of the top and the two sides, with no tunnelling, diffusion or count of equivalent paths. Where two fragments meet, a constant is per site, and is to be multiplied by both coverages. The adsorbate's atoms vibrate harmonically on a rigid slab, with imaginary modes and those under 50 cm⁻¹ raised to that, which understates the entropy of what is loosely bound.", "°C": [200, 300, 400], "forward": {"rev-vdW-DF2_zero_point_change_to_the_top_eV": -0.15, "rev-vdW-DF2_prefactor_over_the_top_at_300_°C_per_s": "7.2e+12", "log10_rate_constant_per_s": {"rev-vdW-DF2": [9.2, 9.9, 10.4], "r²SCAN+rVV10": [10.0, 10.5, 11.0], "optB88-vdW": [8.1, 9.0, 9.6], "RPBE": [8.2, 9.1, 9.7], "range": [1.9, 1.5, 1.4], "range_without_RPBE": [1.9, 1.5, 1.4]}}, "backward": {"rev-vdW-DF2_zero_point_change_to_the_top_eV": 0.01, "rev-vdW-DF2_prefactor_over_the_top_at_300_°C_per_s": "8.3e+12", "log10_rate_constant_per_s": {"rev-vdW-DF2": [7.0, 8.1, 8.8], "r²SCAN+rVV10": [6.5, 7.7, 8.5], "optB88-vdW": [7.0, 8.1, 8.8], "RPBE": [6.8, 7.9, 8.7], "range": [0.5, 0.4, 0.3], "range_without_RPBE": [0.5, 0.4, 0.3]}}}, "in_rev-vdW-DF2": {"apart": {"CH2C(CH)O*": "C to 2 Pt; C to 1 Pt", "CH2C(C)O*": "C to 3 Pt; C to 1 Pt", "H*": "H to 3 Pt"}, "along_the_path": {"before": {"eV_against_the_top_on_the_structures_mesh": -0.49, "parting_C1–H2_Å": 1.1, "bonded": "C to 2 Pt; C to 1 Pt"}, "top": {"eV_against_the_top_on_the_structures_mesh": 0.0, "parting_C1–H2_Å": 1.48, "bonded": "C to 3 Pt; H to 1 Pt; C to 1 Pt"}, "after": {"eV_against_the_top_on_the_structures_mesh": -0.44, "parting_C1–H2_Å": 2.49, "bonded": "C to 3 Pt; H to 1 Pt; C to 1 Pt"}}, "at_the_top": {"bonds_to_the_slab_Å": {"C1–Pt(s)": [2.01, 2.01, 2.14], "H2–Pt(s)": [1.67], "C4–Pt(s)": [2.09]}, "own_bonds_Å": {"C1–C3": 1.51, "C3–C4": 1.54, "C4–H5": 1.1, "C4–H6": 1.1, "C3–O7": 1.21}, "bader_charge_e": -0.2, "bader_charges_e": {"C1": -0.28, "H2": 0.07, "C3": 1.02, "C4": -0.08, "H5": 0.06, "H6": 0.06, "O7": -1.06}, "work_function_eV": {"clean": 5.95, "with_it": 6.05}, "d_band_centre_of_the_bonded_atoms_when_clean_eV": -2.18, "largest_move_of_a_slab_atom_Å": 0.24, "wavenumbers_cm-1": "686i 32 145 193 313 357 440 491 581 603 636 703 840 1026 1047 1068 1346 1649 1835 2944 3006", "structure_Å": "C1 0.00 0.00 1.18; H2 -0.54 -1.25 1.77; C3 0.33 0.75 2.44; C4 0.93 2.15 2.21; H5 1.93 2.18 2.69; H6 0.28 2.89 2.69; O7 0.15 0.31 3.56; Pt(s) -0.76 -1.74 0.19; Pt(s) -1.14 1.17 0.01; Pt(s) 1.63 -0.03 0.01; Pt(s) 1.19 2.73 0.22"}}, "run_times": ["a search for a fragment's poses with the learned potential PET-MAD (83 atoms): 406 s on 16 vCPUs (AMD EPYC).", "a search for a step's saddles with the learned potential PET-MAD (83 atoms): 679 s on 16 vCPUs (AMD EPYC).", "rev-vdW-DF2 search for a saddle and its ends in our DFT code, with the learned potential PET-MAD choosing the steps (83 atoms): 726 s on 16 vCPUs (AMD EPYC).", "rev-vdW-DF2 relaxation of a slab in our DFT code (76 atoms): 85 s on 16 vCPUs (Intel Xeon).", "rev-vdW-DF2 single point on a slab in our DFT code, with a search for lower electronic states, 3 runs (76 to 83 atoms): 26 to 482 s each on 16 vCPUs (AMD EPYC).", "r²SCAN+rVV10 single point on a slab in our DFT code, with a search for lower electronic states, 2 runs (76 to 83 atoms): 201 to 269 s each on 16 vCPUs (AMD EPYC).", "optB88-vdW single point on a slab in our DFT code, with a search for lower electronic states, 2 runs (76 to 83 atoms): 106 to 116 s each on 16 vCPUs (AMD EPYC, Intel Xeon).", "RPBE single point on a slab in our DFT code, with a search for lower electronic states, 2 runs (76 to 83 atoms): 88 to 133 s each on 16 vCPUs (Intel Xeon).", "searches for saddles and their ends with a learned potential, and not DFT (83 atoms): 17 s on one shared H100.", "rev-vdW-DF2 force constants of an adsorbate by finite differences in our DFT code, 2 runs (83 atoms): 899 to 989 s each on 16 vCPUs (Intel Xeon)."]}